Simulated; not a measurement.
{"formula": "SrCaLaBiO6", "space_group": "P-4n2", "property": "band gap under pressure", "method": {"name": "r²SCAN, from cells of slightly less and more volume with the shape and atoms relaxed, at 0 K", "program": "dft", "known_error": "In our tests of r²SCAN on nine mostly stiff crystals without moments, the gap's dE/d ln V was on average 1.0 eV from the measured one and its dE/dP 7 meV per GPa, though a soft crystal's error per GPa can be many times that."}, "notes": ["The slopes leave out spin–orbit coupling, which can change them.", "The remaining notes are on the crystal's structure and ground state.", "The gap in r²SCAN is typically 20 to 30% too narrow, by our tests."], "caution": "Some of these results are doubtful; see the notes after them.", "values": {"gap_slope_with_pressure_meV_per_GPa": 61.9, "gap_slope_with_log_volume_eV": -7.29, "least_direct_gap_slope_with_log_volume_eV": -7.37, "hydrostatic_bulk_modulus_GPa": 118}, "structure": {"cell": {"a": 5.896, "c": 8.542}, "sites": [["Sr", "2c", 0, 0.5, 0.25], ["Ca", "2a", 0, 0, 0], ["La", "2d", 0, 0.5, 0.75], ["Bi", "2b", 0, 0, 0.5], ["O", "4e", 0, 0, 0.2578], ["O", "8i", 0.1598, 0.3159, 0.5117]], "relaxed_in": "r²SCAN", "starting_structure": "a calculated one from the Alexandria database"}, "ground_state": {"method": "r²SCAN", "program": "dft", "energy_above_hull_meV_per_atom": 88, "band_gap_eV": 3.05, "band_gap_with_spin_orbit_eV": 3.08, "magnetic_order": "none"}, "notes_on_the_results": {"notes": ["With 2% less and more volume (steps of 0.02 in ln V), and the shape and atoms relaxed, the pressure changes by +2.47 and −2.24 GPa, which is a bulk modulus of 118 GPa. Each 1% of volume changes a by 0.40% and c by 0.20%.", "The r²SCAN gap changes by +146 meV when squeezed and by −146 meV when stretched, so dE/d ln V is −7.29 eV and dE/dP is 61.9 meV per GPa.", "The least direct gap changes by +149 meV when squeezed and by −146 meV when stretched, so its dE/d ln V is −7.37 eV and its dE/dP is 62.5 meV per GPa.", "A small strain leads to a lower energy, so the structure may be unstable, and these results are for it with its symmetry kept.", "The remaining notes are on the crystal's structure and ground state.", "The crystal lies 88 meV per atom above another structure of this formula, one from the Materials Project in space group Pc."]}, "run_times": {"this_property": ["r²SCAN relaxation in a fixed cell, 5 runs (20 atoms, 150 k-points): from 9 s (1 step) to 28 s (3 steps) on 16 vCPUs (Intel Xeon), summing to 94 s.", "r²SCAN single point with band energies, 3 runs (20 atoms, 36 k-points, bands at 15 k-points): 22 to 28 s each on 4 vCPUs (Intel Xeon), summing to 72 s.", "Together these used 30 vCPU-minutes."]}}